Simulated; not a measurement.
{"formula": "Mg(NH3)2Cl2", "space_group": "C2/m", "property": "point defect", "of": {"defect": "H vacancy", "site": ["H", "8j", 0.1851, 0.3989, 0.8645]}, "method": {"name": "DD-RSH-CAM supercell at one k-point, with the atoms held where r²SCAN+rVV10 left them after a search in PBEsol, and corrected for its size", "program": "VASP 6.6.1, with our DFT code for the band gap and the permittivities, and pydefect 0.10.1 for the correction"}, "notes": ["Only the nearest neighbours are listed, so longer bonds may be left out.", "The remaining notes are on the crystal's structure and ground state.", "The gap in r²SCAN+rVV10 is typically 20 to 30% too narrow, by our tests."], "caution": "Some of these results are doubtful; see the notes after them.", "values": {"host_band_gap_eV": 8.67, "stable_charges": [1, 0, -1], "transition_levels": [{"charges": "+1/0", "above_valence_band_eV": 2.64, "below_conduction_band_eV": 6.03}, {"charges": "0/-1", "above_valence_band_eV": 4.99, "below_conduction_band_eV": 3.68}]}, "structure": {"cell": {"a": 8.066, "b": 8.049, "c": 3.724, "beta": 90.97}, "sites": [["Mg", "2a", 0, 0, 0], ["N", "4i", 0.2654, 0, 0.0079], ["H", "4i", 0.316, 0, 0.7599], ["H", "8j", 0.1851, 0.3989, 0.8645], ["Cl", "4h", 0, 0.2162, 0.5]], "relaxed_in": "r²SCAN+rVV10", "starting_structure": "a calculated one from the Materials Project"}, "ground_state": {"method": "r²SCAN+rVV10", "program": "our DFT code", "energy_above_hull_meV_per_atom": 0, "magnetic_order": "none"}, "notes_on_the_results": {"notes": ["The perfect crystal gains by a distortion that a defect or a carrier set off in another calculation, so it is probably unstable at 0 K, and these numbers are for the undistorted form.", "Charges from +1 to −1 were calculated, in a supercell of 88 atoms whose images lie 10.9 Å apart. There, at one mean-value k-point, away from Γ, VASP relaxed six defect structures with PBEsol, and then, with r²SCAN+rVV10, the best at each charge that the defect held. A relaxation stops, often at its first step in the second functional, once it is predicted to gain under 4 meV more in the first or 8 meV in the second, and that gain is counted. One that runs out of steps may have up to 50 meV left. The size correction (after Kumagai and Oba) uses a static permittivity of 4.0 to 5.5 by axis. Of two sites it is on the one that is lowest at a charge of −1, by 0.00 eV in PBEsol. Its other charges were started only there, and on another site its levels may differ.", "VASP then ran DD-RSH-CAM on three of the defect's structures and on the perfect cell, with the atoms held. Those are the states that were stable in r²SCAN or might become so, and the hybrid hasn't tested any other charge. The valence-band top is the perfect cell's highest level, moved by r²SCAN's step from its k-point to the true top, and the gap of 8.7 eV is DD-RSH-CAM's by our DFT code. DD-RSH-CAM's share of exact exchange falls from 100% at short range to 39% at long range, which is the inverse of the crystal's electronic permittivity, and is half way between at 0.4 Å.", "As the Fermi level rises through the gap, the defect's charge goes from +1 to 0, then −1. (+1/0) lies 2.64 eV above the valence-band top and 6.03 eV below the conduction-band bottom. (0/−1) lies 4.99 eV above the valence-band top and 3.68 eV below the conduction-band bottom.", "Counting from the valence-band top, the study from r²SCAN+rVV10's energies, in HSE06's gap of 6.4 eV, has (+1/0) at 1.11 eV; (0/−1) at 3.26 eV. That puts (+1/0) 5.26 eV and (0/−1) 3.11 eV below HSE06's conduction-band bottom.", "At a charge of −1, one H atom nearby moves 1.2 Å, to lie between two empty sites, and then has 1 N at 1.02 Å, while 3 other H atoms move 0.6 to 0.7 Å towards the site. At a charge of 0, with one unpaired electron and 92% of the atoms' spin on one N, its nearest N (at first 1.02 Å away) moves about 0.1 Å outwards. At a charge of +1, one N atom nearby moves 1.1 Å away from the site, and then has 2 H at 1.03 Å.", "At a charge of +1, DD-RSH-CAM leaves a force of 1.1 eV/Å, net of any in the perfect cell, on an atom, so that state might gain up to some tenths of an eV by relaxing.", "The remaining notes are on the crystal's structure and ground state.", "The crystal's relaxation began in space group C2 with 11 atoms in the primitive cell, and ended within 0.03 Å of the higher symmetry of space group C2/m."], "on_the_method": {"known_error": "This sort of defect wasn't checked systematically, but donors' levels deeper than 0.1 eV were 0.4 eV from measured ones on average, and anion vacancies' 0.2 eV."}}, "run_times": {"this_property": ["Our DFT code, r²SCAN DFPT permittivity and Born charges with their ground state (11 atoms, 72 k-points, further k-points of its own for the field's response): 7 s on 16 vCPUs (Intel Xeon).", "Our DFT code, RPA@r²SCAN dielectric matrix at one q-point with its ground state (11 atoms, 4 k-points, 1,085 empty bands, 150 eV screening cutoff): 17 s on 16 vCPUs (Intel Xeon).", "Our DFT code, DD-RSH-CAM single point (11 atoms, 54 k-points): 14 s on 16 vCPUs (Intel Xeon).", "Our DFT code, r²SCAN single point, 2 runs (11 atoms): 6 s (72 k-points) and 12 s (320 k-points) on 4 vCPUs (Intel Xeon).", "Our DFT code, r²SCAN single point with band energies, 3 runs (11 atoms): from 7 s (72 k-points, bands at 5 k-points) to 11 s (72 k-points, bands at 151 k-points) on 4 vCPUs (Intel Xeon), summing to 27 s.", "Our DFT code, HSE06 single point (11 atoms, 54 k-points): 15 s on 16 vCPUs (Intel Xeon).", "Our DFT code, r²SCAN DFPT Γ-point phonons, permittivity and Born charges with their ground state (11 atoms, 72 k-points, further k-points of its own for the field's response): 19 s on 16 vCPUs (Intel Xeon).", "pydefect, finite-size charge corrections, 7 runs: 2 to 4 s each on 4 vCPUs, summing to 18 s.", "Its runs, timed or not, include those on the perfect crystal, and the semilocal search for the defect's structures."]}}